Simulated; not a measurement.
{"formula": "CuSn", "space_group": "Cmcm", "property": "electric field gradients and quadrupole couplings", "method": {"name": "r²SCAN", "program": "dft", "known_error": "In our tests on 74 crystals, 83 quadrupole couplings of various elements lay typically 10% from the measured ones, and within 25% four times in five, though small ones can be far off."}, "notes": ["The gradients are for atoms at rest. Vzz is the tensor's principal value of largest size. A coupling is the size of eQVzz/h, for the isotope's tabulated quadrupole moment Q (Stone, IAEA, INDC(NDS)-0833, 2021).", "Spin–orbit coupling is left out, which can move the gradients at and beside Sn. In our tests it moved some heavy elements' by next to nothing, and Bi's in Bi₂Se₃ by over half.", "The remaining notes are on the crystal's structure and ground state.", "r²SCAN puts grey tin, the reference for Sn, about 0.1 eV per atom too far below white tin, the metal (against the real difference in Mehl et al., arXiv:2010.07168). So a metal's formation energy can be about 0.1 eV too high for each Sn atom, as our fit to measured intermetallics also finds, with a wide scatter. That changes its energy above the hull only where elemental Sn is a competing phase."], "caution": "Some of these results are doubtful; see the notes after them.", "values": {"sites": {"Cu": {"Vzz_1e21_V_per_m2": 2.07, "asymmetry": 0.9, "Vzz_axis": "along a", "isotope": "63Cu", "quadrupole_coupling_size_MHz": 11.0, "highest_NQR_line_MHz": 6.2}, "Sn": {"Vzz_1e21_V_per_m2": 4.58, "asymmetry": 0.79}}}, "structure": {"cell": {"a": 3.834, "b": 9.292, "c": 4.09}, "sites": [["Cu", "4c", 0, 0.0763, 0.25], ["Sn", "4c", 0, 0.3626, 0.25]], "relaxed_in": "r²SCAN", "starting_structure": "a calculated one from the Alexandria database"}, "ground_state": {"method": "r²SCAN", "program": "dft", "energy_above_hull_meV_per_atom": 97, "magnetic_order": "none"}, "notes_on_the_results": {"notes": ["By Löwdin's projections, Cu's d orbitals hold 9.74 electrons, and dxy + dx²−y² − (dxz + dyz)/2 − dz² is 0.00, with z along the axis of Vzz. These counts move charge from anions to cations, so they compare only between sites with like neighbours, and to about 0.03 electron. A positive imbalance makes Vzz more positive, but uneven p orbitals, which aren't counted, often outweigh it.", "At Sn, a coarser mesh of k-points may change the gradient by up to a quarter, or by 0.04 × 10²¹ V/m² where it is small.", "Where the asymmetry is near 1, Vzz's sign and axis say little.", "The remaining notes are on the crystal's structure and ground state.", "Another structure of this formula, one from the Materials Project in space group P6_3/mmc, lies 85 meV per atom below the crystal."]}, "run_times": {"this_property": ["r²SCAN single point with electric field gradients, 2 runs (4 atoms): 17 s (5,400 k-points) and 40 s (13,824 k-points) on 16 vCPUs (Intel Xeon).", "r²SCAN single point (4 atoms, 2,880 k-points): 58 s on 4 vCPUs (Intel Xeon).", "Together these used 19 vCPU-minutes."]}}